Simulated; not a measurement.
{"formula": "VCo5Ni6", "space_group": "Immm", "property": "relaxed structure and formation energy", "method": {"name": "r²SCAN", "program": "dft", "known_error": "On magnetic metals in our tests, it missed measured formation enthalpies by 0.08 eV per atom and volumes by 2% on average. Its competing phases and elements may have used any of our builds. Put on one zero, their energies agreed within 0.13 meV per atom in nine of ten, but about one magnetic run in fifty ended in another state."}, "notes": ["A learned potential took the relaxation's first steps, and DFT finished it. No distortion of lower symmetry was looked for, except any that an order of spins or orbitals brings, so the crystal may be unstable against one.", "The hull is built from a list of measured and predicted phases of these elements, in the same method. Most of those were relaxed by a learned potential and then loosely by DFT, which in a few left the potential's cell as it was.", "In our tests the cohesive energies of 22 transition metals missed by 0.4 eV per atom on average, and a compound carries its elements' errors in proportion.", "The states at the Fermi level are averaged over about 0.1 eV.", "A label such as Co1 counts that element's sites, in the structure's order.", "The formation energy is relative to bcc V, ferromagnetic fcc Co (lower in r²SCAN than its usual form) and ferromagnetic fcc Ni.", "Our list of phases has no other structure of this formula, so none was compared.", "r²SCAN puts the magnetic metals Cr, Fe and Co too low in energy beside many of their compounds, so one that has been made can seem unstable, most of all where that element is among its competing phases. In our tests, the formation energies of CoSb, Co₂P, Zr₂Co, HfCo₂, FeGe, FeSi and Cr₃Si lay about 0.1 to 0.2 eV per atom above measured ones, but those of Pt's alloys with Cr or Fe (CrPt₃, FePt, FePt₃ and Fe₃Pt) lay about as far below.", "r²SCAN can give a metal moments that are too large, or that the real one lacks, and can choose the wrong order."], "values": {"formation_energy_eV_per_atom": -0.041, "energy_above_hull_meV_per_atom": 49, "cohesive_energy_eV_per_atom": 4.73, "band_gap_eV": 0.0, "states_at_fermi_level_per_eV_per_atom": 0.68, "unenhanced_sommerfeld_coefficient_mJ_per_K2_per_mol_of_atoms": 1.61, "density_g_per_cm3": 8.95, "volume_Å3_per_atom": 10.79, "magnetic_order": "ferrimagnetic", "kind_of_order_is_decided_in_this_method": true, "net_moment_μB_per_formula_unit": 11.49, "dimensions_of_bonding": 3, "is_polar": false, "nearest_neighbours_Å": {"Co–Co": 2.42, "Ni–Ni": 2.43, "V–Co": 2.46}, "neighbours": {"V": "4 Co at 2.46 Å and 8 Ni (4 at 2.48 and 4 at 2.53 Å) [cuboctahedron]", "Co1": "4 Co at 2.42 Å and 8 Ni (4 at 2.48 and 4 at 2.53 Å) [cuboctahedron]", "Co2": "4 Co (2 at 2.42 and 2 at 2.45 Å) and 8 Ni (4 at 2.48, 2 at 2.51 and 2 at 2.54 Å) [cuboctahedron]", "Co3": "2 Co at 2.45 Å, 2 V at 2.46 Å and 8 Ni (4 at 2.48, 2 at 2.51 and 2 at 2.54 Å) [cuboctahedron]", "Ni1": "4 Ni at 2.45 Å, 2 V at 2.48 Å and 6 Co (2 at 2.48, 2 at 2.51 and 2 at 2.54 Å) [cuboctahedron]", "Ni2": "4 Ni (2 at 2.43 and 2 at 2.45 Å), 7 Co at 2.48 to 2.54 Å and 1 V at 2.53 Å [cuboctahedron]"}, "shortest_distances_of_other_pairs_Å": {"V–V": 3.38}, "lowest_mixture_of_other_formulas": [{"formula": "CoNi", "space_group": "Pmma", "share_of_atoms": 0.333, "formation_energy_eV_per_atom": -0.024, "structure_is_from": "our own calculations"}, {"formula": "Co3Ni", "space_group": "P6_3/mmc", "share_of_atoms": 0.333, "formation_energy_eV_per_atom": -0.021, "structure_is_from": "the Materials Project"}, {"formula": "VNi3", "space_group": "I4/mmm", "share_of_atoms": 0.333, "formation_energy_eV_per_atom": -0.223, "structure_is_from": "the Materials Project"}], "energy_above_that_mixture_meV_per_atom": 49}, "structure": {"cell": {"a": 3.381, "b": 7.243, "c": 10.58}, "sites": [["V", "2a", 0, 0, 0], ["Co", "2d", 0.5, 0, 0.5], ["Co", "4i", 0, 0, 0.3358], ["Co", "4j", 0.5, 0, 0.1686], ["Ni", "4h", 0, 0.2504, 0.5], ["Ni", "8l", 0, 0.2496, 0.1673]], "relaxed_in": "r²SCAN", "before_relaxation": {"source": "a calculated one from the Alexandria database", "space_group": "Immm", "cell": {"a": 3.48, "b": 7.24, "c": 10.504}, "sites": [["V", "2a", 0, 0, 0], ["Co", "2d", 0.5, 0, 0.5], ["Co", "4i", 0, 0, 0.3336], ["Co", "4j", 0.5, 0, 0.1661], ["Ni", "4h", 0, 0.2481, 0.5], ["Ni", "8l", 0, 0.251, 0.1675]]}}, "run_times": {"relaxation_and_ground_state": ["The learned potential PET-OMat, first guess at the structure, which DFT may not use (12 atoms): 7 s on 4 vCPUs (AMD EPYC).", "r²SCAN single point (12 atoms, 80 k-points, spin-polarised): 40 s on 4 vCPUs (AMD EPYC).", "r²SCAN relaxation, 3 runs (spin-polarised): from 23 s (12 atoms, 288 k-points, 8 steps) to 52 s (24 atoms, 144 k-points, 7 steps) on 16 vCPUs (AMD EPYC), summing to 2.1 min.", "r²SCAN single point, 8 runs (12 atoms, 288 k-points, light settings): from 8 s to 51 s (spin-polarised) on 4 vCPUs, summing to 4.4 min.", "r²SCAN single point, 20 runs (spin-polarised): from 8 s to 78 s (both of those: 24 atoms, 144 k-points, light settings) on 16 vCPUs, summing to 11 min.", "r²SCAN single point with band energies (12 atoms, 675 k-points, bands at 306 k-points, spin-polarised): 85 s on 16 vCPUs (Intel Xeon).", "Together these used 4.2 vCPU-hours."]}}